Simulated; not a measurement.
{"formula": "Ca10Ge16B6O51", "space_group": "Pba2", "property": "a calculation that gave no result", "of": "relaxed structure and ground state", "method": {"name": "r²SCAN", "program": "ABINIT 10.8.3", "in_general": "The crystal is relaxed with density functional theory in ABINIT, a plane-wave PAW code, using r²SCAN, a meta-GGA functional, with spin. DFT starts from a learned potential's guess (PET-MAD or PET-OMat) where that lies near the starting structure, and from the starting structure too where the guess goes far. A few collinear magnetic orders are tried wherever a moment survives, and the relaxation keeps the starting symmetry unless such an order lowers it. All this is at 0 K, for perfectly ordered crystals, without zero-point energy, spin–orbit coupling, a Hubbard U or long-range dispersion forces. ABINIT's PAW files are the JTH set, which was made with PBE."}, "notes": ["Its times may leave out other runs that it had begun."], "structure": {"relaxed_in": null, "starting_structure": "a measured one from the Crystallography Open Database", "before_relaxation": {"space_group": "Pba2", "cell": {"a": 15.119, "b": 26.338, "c": 4.714}, "sites": [["Ca", "4c", 0.0071, 0.0986, 0], ["Ca", "4c", 0.1161, 0.7956, 0.0095], ["Ca", "4c", 0.138, 0.6457, 0.9988], ["Ca", "4c", 0.1468, 0.2235, 0.0119], ["Ca", "4c", 0.2459, 0.9247, 0.0261], ["Ge", "4c", 0.0088, 0.7155, 0.5107], ["Ge", "4c", 0.0412, 0.4223, 0.517], ["Ge", "4c", 0.0807, 0.3461, 0.018], ["Ge", "4c", 0.1074, 0.9942, 0.511], ["Ge", "4c", 0.147, 0.5252, 0.5138], ["Ge", "4c", 0.1885, 0.1293, 0.5162], ["Ge", "4c", 0.2154, 0.0493, 0.0168], ["Ge", "4c", 0.2147, 0.3232, 0.5212], ["B", "4c", 0.0198, 0.1785, 0.4807], ["B", "4c", 0.1249, 0.8808, 0.4898], ["B", "4c", 0.2007, 0.7227, 0.5388], ["O", "2a", 0, 0, 0.6728], ["O", "4c", 0.0018, 0.3822, 0.7872], ["O", "4c", 0.0064, 0.2285, 0.3211], ["O", "4c", 0.0176, 0.6677, 0.2529], ["O", "4c", 0.0253, 0.1812, 0.7718], ["O", "4c", 0.0499, 0.854, 0.3587], ["O", "4c", 0.057, 0.5561, 0.3537], ["O", "4c", 0.0675, 0.2891, 0.7823], ["O", "4c", 0.1031, 0.158, 0.3273], ["O", "4c", 0.1071, 0.47, 0.6805], ["O", "4c", 0.1112, 0.4007, 0.2461], ["O", "4c", 0.1114, 0.7183, 0.6914], ["O", "4c", 0.1118, 0.0413, 0.2458], ["O", "4c", 0.1161, 0.9351, 0.3399], ["O", "4c", 0.1291, 0.8822, 0.7827], ["O", "4c", 0.1448, 0.0909, 0.7845], ["O", "4c", 0.1466, 0.3016, 0.2507], ["O", "4c", 0.1763, 0.3639, 0.7859], ["O", "4c", 0.1844, 0.9942, 0.7861], ["O", "4c", 0.1877, 0.5651, 0.7825], ["O", "4c", 0.2009, 0.7224, 0.2555], ["O", "4c", 0.2032, 0.8576, 0.3379], ["O", "4c", 0.2208, 0.5046, 0.2487], ["O", "4c", 0.2399, 0.7699, 0.6934], ["O", "4c", 0.2451, 0.6028, 0.2493], ["O", "4c", 0.2478, 0.1779, 0.6922]]}}, "notes_on_the_results": {"notes": ["It was stopped before it finished."]}, "run_times": {"this_calculation": ["The learned potential PET-MAD, first guess at the structure, which DFT may not use (166 atoms): 63 s on 4 vCPUs (Intel Xeon).", "ABINIT, r²SCAN single point, unfinished (166 atoms, 4 k-points, spin-polarised, light settings): 8.0 h on 32 vCPUs (Intel Xeon).", "Together these used 256 vCPU-hours."]}}